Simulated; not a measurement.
{"formula": "GaV3O9", "space_group": "C2/c", "property": "dielectric response", "method": {"name": "r²SCAN perturbation theory, at 0 K", "program": "dft", "known_error": "In our tests against measurements, in r²SCAN, electronic permittivities under 5, in transition metals' compounds, were typically 10% off (4 crystals), and static ones under 20 were 4% off (85, mostly measured at room temperature)."}, "notes": ["The indices and the reflectance, at normal incidence, hold well below the gap and above the vibrations, and the polarisability is by Clausius and Mossotti's relation. A single permittivity is a mean over directions, and the single index and the reflectance follow from the mean electronic permittivity. The principal indices are listed lowest first, and the birefringence is their spread.", "Tensors have x along a and y in the plane of a and b, and a Born tensor is that of the atom at its site's listed position, with a row for each direction of the field. An element's sites are numbered in the structure's order.", "The listed frequencies are harmonic, at Γ and transverse, with each degenerate set given once. Stability away from Γ wasn't calculated.", "The remaining notes are on the crystal's structure and ground state.", "In our tests on thirteen oxides of pentavalent V, the gap in r²SCAN was from 13% narrower than the measured one to 30% wider, and more often wider."], "values": {"static_permittivity": 9.67, "electronic_permittivity": 3.82, "ionic_permittivity": 5.85, "refractive_index": 1.95, "principal_refractive_indices": [1.936, 1.946, 1.979], "birefringence": 0.043, "reflectance_below_the_gap": 0.104, "electronic_polarisability_Å3_per_formula_unit": 22.5, "static_permittivity_tensor": [[9.1, 0, -0.09], [0, 10.4, 0], [-0.09, 0, 9.5]], "electronic_permittivity_tensor": [[3.79, 0, -0.01], [0, 3.92, 0], [-0.01, 0, 3.75]], "born_charges_e": [{"site": "Ga", "mean": 4.8, "tensor": [[4.87, 0.59, -1.19], [-1.06, 4.84, -0.22], [1.32, 0.69, 4.68]]}, {"site": "V1", "mean": 4.54, "tensor": [[4.83, 0, 0.37], [0, 5.07, 0], [-0.62, 0, 3.71]]}, {"site": "V2", "mean": 4.45, "tensor": [[4.18, -0.87, 0.26], [0.42, 4.52, 0.25], [-0.35, 0.61, 4.65]]}, {"site": "O1", "mean": -2.35, "tensor": [[-1.02, -0.52, -1.24], [-0.92, -1.65, -2.14], [-1.67, -1.91, -4.38]]}, {"site": "O2", "mean": -2.29, "tensor": [[-2.63, 2.45, 0.55], [2.27, -3.5, -0.55], [0.96, -1.11, -0.72]]}, {"site": "O3", "mean": -1.94, "tensor": [[-1.57, 0.65, -0.74], [0.95, -2.06, 1.63], [-0.87, 1.13, -2.21]]}, {"site": "O4", "mean": -1.85, "tensor": [[-0.85, -0.07, 0.19], [0.37, -2.0, -1.3], [0.26, -1.55, -2.69]]}, {"site": "O5", "mean": -1.87, "tensor": [[-3.47, -0.57, 0.77], [-0.56, -1.09, 0.15], [0.49, -0.01, -1.04]]}], "infrared_active_frequencies_cm-1": [39, 86, 89, 90, 110, 124, 146, 158, 161, 176, 188, 213, 220, 234, 239, 245, 259, 267, 278, 314, 315, 325, 332, 337, 361, 361, 382, 400, 420, 425, 497, 549, 679, 789, 848, 862, 906, 915, 921, 987, 996, 1006], "permittivity_that_each_adds": [0.12, 0.02, 0.05, 0.05, 0.15, 0.15, 0.14, 0.1, 0.29, 0.03, 0.01, 0.41, 0.56, 0.21, 0.17, 0.0, 0.55, 0.1, 0.22, 0.01, 0.02, 0.15, 0.12, 0.01, 0.03, 0.01, 0.0, 0.12, 0.01, 0.05, 0.1, 0.03, 0.5, 0.46, 0.39, 0.1, 0.24, 0.08, 0.08, 0.0, 0.02, 0.0], "other_optical_frequencies_cm-1": [78, 116, 125, 158, 160, 165, 180, 190, 222, 250, 258, 276, 281, 291, 300, 317, 325, 341, 368, 372, 420, 478, 479, 519, 570, 753, 795, 855, 859, 970, 980, 1010, 1043], "highest_polar_longitudinal_frequency_cm-1": 1054}, "structure": {"cell": {"a": 13.937, "b": 6.938, "c": 9.948, "beta": 125.86}, "sites": [["Ga", "4c", 0.25, 0.25, 0], ["V", "4e", 0, 0.4815, 0.25], ["V", "8f", 0.1228, 0.1033, 0.1814], ["O", "4a", 0, 0, 0], ["O", "8f", 0.0732, 0.3318, 0.1949], ["O", "8f", 0.1007, 0.3823, 0.9082], ["O", "8f", 0.1645, 0.0321, 0.8443], ["O", "8f", 0.2334, 0.1286, 0.1637]], "relaxed_in": "r²SCAN", "starting_structure": "a calculated one from the Alexandria database"}, "ground_state": {"method": "r²SCAN", "program": "dft", "energy_above_hull_meV_per_atom": 4, "magnetic_order": "none"}, "notes_on_the_results": {"notes": ["Of the 5.85 that the ions add to the mean permittivity, 0.56 comes from the vibration at 220 cm⁻¹ (kinetic energy 49% O, 40% Ga and 11% V), 0.55 from that at 259 cm⁻¹ (55% O, 34% Ga and 11% V) and 0.50 from that at 679 cm⁻¹ (82% O and 18% V). The lowest vibration that adds 0.1 or more is at 39 cm⁻¹ (79% O, 11% Ga and 10% V), and adds 0.12. The polar vibrations' mean frequency, weighted by what each adds and taken over inverse squares, is 176 cm⁻¹.", "The lowest optical vibration's kinetic energy is 79% O, 11% Ga and 10% V, and the highest one's 75% O and 25% V.", "The structure's symmetry forbids piezoelectricity."]}, "run_times": {"this_property": ["r²SCAN DFPT Γ-point phonons, permittivity and Born charges with their ground state (26 atoms, 45 k-points, further k-points of its own for the field's response): 1.8 min on 16 vCPUs (AMD EPYC)."]}}